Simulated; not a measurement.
{"formula": "K(NH3)2NH2", "space_group": "C222_1", "property": "spin–orbit splittings at the band edges", "method": {"name": "r²SCAN with spin–orbit coupling", "program": "dft", "known_error": "In our tests on 11 semiconductors with no atom heavier than tellurium, r²SCAN's split-off energies were typically 5% under the measured ones (in Carrier and Wei, arXiv:cond-mat/0403409), while its gaps are usually too narrow, and its spin splittings have had only one test against measurement (Sakano et al., arXiv:1205.3005)."}, "notes": ["The bands, and so the gap, were made self-consistent with spin–orbit coupling, with no atom moved.", "Coordinates of k are in the reciprocal axes of the conventional cell.", "The remaining notes are on the crystal's structure and ground state.", "The gap in r²SCAN+rVV10 is typically 20 to 30% too narrow, by our tests."], "structure": {"cell": {"a": 6.699, "b": 9.759, "c": 6.514}, "sites": [["K", "4b", 0, 0.0619, 0.25], ["N", "4a", 0.6783, 0, 0], ["N", "8c", 0.2307, 0.1799, 0.912], ["H", "8c", 0.0818, 0.4968, 0.8783], ["H", "8c", 0.1314, 0.3426, 0.4695], ["H", "8c", 0.2072, 0.2829, 0.9378], ["H", "8c", 0.2438, 0.1649, 0.7574]], "relaxed_in": "r²SCAN+rVV10", "starting_structure": "a calculated one from the Materials Project"}, "values": {"r²SCAN_gap_without_the_coupling_eV": 3.08, "r²SCAN_gap_with_the_coupling_eV": 3.08, "valence_top_at": "near k = (0.5, 0, 0)", "conduction_bottom_at": "Γ", "valence_spin_splitting_meV": 0, "conduction_spin_splitting_meV": 0, "conduction_spin_splitting_coefficient_α_eV_Å": "under 0.05"}, "ground_state": {"method": "r²SCAN+rVV10", "program": "dft", "energy_above_hull_meV_per_atom": 0, "magnetic_order": "none"}, "notes_on_the_results": {"notes": ["Without the coupling, neither edge is a threefold level that lies clear of the other bands, so no split-off energy is given.", "Spins at the valence edge: the band's two branches lie within 1 meV of each other. The edge is a valley away from the k-points at which time reversal makes them meet, so it has no linear coefficient.", "Spins at the conduction edge: the band's two branches lie within 1 meV of each other. Near Γ they have no splitting that is linear in k, or one with a coefficient under 0.05 eV Å."]}, "run_times": {"this_property": ["r²SCAN single point, 2 runs (24 atoms): 7 s (48 k-points) and 18 s (192 k-points) on 4 vCPUs (AMD EPYC).", "r²SCAN single point with band energies (24 atoms, 48 k-points, bands at 71 k-points): 11 s on 16 vCPUs (AMD EPYC).", "r²SCAN single point with band energies (24 atoms, 48 k-points, bands at 22 k-points): 9 s on 4 vCPUs (AMD EPYC).", "r²SCAN+SOC single point with band energies (24 atoms, 48 k-points, with a search for the band edges over many further k-points): 23 s on 16 vCPUs (AMD EPYC).", "Together these used 11 vCPU-minutes."]}}